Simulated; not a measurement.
{"formula": "CuAg2Au9", "space_group": "P4/mmm", "property": "Mössbauer parameters", "of": {"nucleus": "197Au"}, "method": {"name": "r²SCAN", "program": "dft", "known_error": "Those of linear gold(I) were 11 to 38% too small, and those of square-planar gold(III) up to 1.9 mm/s off, most of all where the measured one is near zero."}, "notes": ["Spin–orbit coupling is left out, which can move the gradients at and beside Au. In our tests it moved some heavy elements' by next to nothing, and Bi's in Bi₂Se₃ by over half."], "caution": "Some of these results are doubtful; see the notes after them.", "structure": {"cell": {"a": 4.081, "c": 12.235}, "sites": [["Cu", "1a", 0, 0, 0], ["Ag", "2g", 0, 0, 0.3298], ["Au", "1c", 0.5, 0.5, 0], ["Au", "2e", 0, 0.5, 0.5], ["Au", "2h", 0.5, 0.5, 0.3296], ["Au", "4i", 0, 0.5, 0.159]], "relaxed_in": "r²SCAN", "starting_structure": "a calculated one from the Alexandria database"}, "values": {"sites": {"Au1": {"isomer_shift_mm_per_s": null, "quadrupole_splitting_mm_per_s": -0.59, "Vzz_1e21_V_per_m2": -5.61, "asymmetry": 0, "Vzz_axis": "along c"}, "Au2": {"isomer_shift_mm_per_s": null, "quadrupole_splitting_mm_per_s": -0.47, "Vzz_1e21_V_per_m2": -4.35, "asymmetry": 0.31, "Vzz_axis": "at right angles to c"}, "Au3": {"isomer_shift_mm_per_s": null, "quadrupole_splitting_mm_per_s": -0.4, "Vzz_1e21_V_per_m2": -3.75, "asymmetry": 0, "Vzz_axis": "along c"}, "Au4": {"isomer_shift_mm_per_s": null, "quadrupole_splitting_mm_per_s": -0.58, "Vzz_1e21_V_per_m2": -5.44, "asymmetry": 0.05, "Vzz_axis": "at right angles to c"}}}, "ground_state": {"method": "r²SCAN", "program": "dft", "energy_above_hull_meV_per_atom": 9, "magnetic_order": "none"}, "notes_on_the_results": {"notes": ["The parameters are for atoms at rest. Velocities are for the γ ray of 77.3 keV. The splitting has the sign of eQVzz, for the ground level's tabulated quadrupole moment Q of +547 mb (Stone, IAEA, INDC(NDS)-0833, 2021). A site's number counts its element's sites in the structure's order.", "At Au1 the isomer shift comes out as +0.16 mm/s.", "At Au2 the isomer shift comes out as −0.14 mm/s.", "At Au2, a coarser mesh of k-points changes the quadrupole splitting by 0.06 mm/s.", "At Au3 the isomer shift comes out as −0.14 mm/s.", "At Au3, a coarser mesh of k-points changes the quadrupole splitting by 0.03 mm/s.", "At Au4 the isomer shift comes out as +0.02 mm/s.", "At Au4, a coarser mesh of k-points changes the quadrupole splitting by 0.04 mm/s.", "By Löwdin's projections in the DFT code, Au1's d orbitals hold 9.76 electrons, and dxy + dx²−y² − (dxz + dyz)/2 − dz² is +0.02, with z along the axis of Vzz; Au2's d orbitals hold 9.78 electrons, and dxy + dx²−y² − (dxz + dyz)/2 − dz² is +0.01, with z along the axis of Vzz; Au4's d orbitals hold 9.77 electrons, and dxy + dx²−y² − (dxz + dyz)/2 − dz² is +0.01, with z along the axis of Vzz. These counts move charge from anions to cations, so they compare only between sites with like neighbours, and to about 0.03 electron. A positive imbalance makes Vzz more positive, but uneven p orbitals, which aren't counted, often outweigh it.", "The isomer shift is against a source in Pt, from the density at the nucleus by a straight line that is fitted to the measured shifts of 12 sites. It misses those by nearly a fifth of their range, so the shift isn't given as a value."]}, "run_times": {"this_property": ["r²SCAN single point with electric field gradients (12 atoms, 968 k-points): 99 s on 4 vCPUs (Intel Xeon).", "r²SCAN single point with electric field gradients on a coarser k-mesh as a check (12 atoms, 432 k-points): 16 s on 4 vCPUs (Intel Xeon).", "r²SCAN single point (12 atoms, 432 k-points): 74 s on 4 vCPUs (Intel Xeon).", "Together these used 13 vCPU-minutes."]}}